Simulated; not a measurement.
{"material": "amorphous Si₆₉H₂₁C₁₀ at 2.066 g/cm³", "family": "covalent amorphous films", "design": {"base": "Si", "second": "H", "second_percent": 21, "third": "C", "third_percent": 10, "fourth": null, "fourth_percent": 0, "packing": 91}, "nominal_atomic_percent": {"C": 10.0, "H": 21.0, "Si": 69.0}, "method": "One cell of this glass, which learned potentials quenched from the melt and DFT then relaxed. One cell's values scatter about the glass's. Springs hindered gas molecules from forming while it was hot, and where there is Si they also hinder any O from bonding to C or H. The density is an input. So fast a quench leaves far more dangling bonds than a real film has, and the composition may really crystallise or unmix. VASP then calculated the cells in r²SCAN+rVV10 at one k-point, without spin. A cell counts as relaxed if no force is over 0.15 eV/Å. A learned potential proposes how the ions follow a strain or a field, and directions in which it slides are pinned. That can leave one cell's modulus a fifth too high. The moduli are Voigt's averages, an upper bound. Neighbours are counted within 0.4 Å of the sum of their covalent radii but not across four-membered rings, and their means are over the atoms other than hydrogen. The mean bond length averages each kind of bond's median, and leaves out bonds to hydrogen. The formation energy is from the elements' crystals and molecules, whose runs had their own cutoff and k-meshes, with no correction. The electrons' responses are plain r²SCAN's. The spectrum is of independent electrons on a finer mesh, with the empty bands raised by HSE06's shift. The index is at 633 nm, from ε∞ in a finite field, with that spectrum's dispersion. A defect's absorption can pull a cell's index below √ε∞.", "check_against_measurements": {"summary": "Against measurements on deposited films, at their measured densities, this method's mean error, and its root-mean-square error in a change, were: Young's modulus 15% high and 31% (9 cases, and 4 with no value); index 31% high and 76% (10 cases, and 7 with no value); dielectric constant κ 4% low and 23% (13 cases, and 1 with no value). Over amorphous materials of all sorts, they were 1% high and 2% for 50 bond lengths, and 1% high and 13% for 53 coordination numbers. The index did no better than predicting no change. No formation energy or thermal conductivity was compared.", "properties": {"Young's modulus": {"bar": "missed, with an error in a change of 31%, against a bar of 22% and 143% for predicting no change", "least_change_taken_as_resolved": "37%"}, "dielectric constant κ": {"bar": "missed, with an error in a change of 23%, against a bar of 15% and 40% for predicting no change", "least_change_taken_as_resolved": "27%"}, "mean bond length": {"bar": "missed, with an error in a change of 2.7% among films, against a bar of 2% and 22% for predicting no change", "least_change_taken_as_resolved": "4%"}, "mean coordination number": {"bar": "missed, with an error in a change of 13% (15% among films), against a bar of 10% and 69% for predicting no change", "least_change_taken_as_resolved": "17%"}}, "failed": {"refractive index": "an error in a change of 76%, against a bar of 3.5% and 18% for predicting no change"}}, "caution": "Some of these results are doubtful; see the notes after them.", "atoms_in_the_cell": {"C": 11, "H": 24, "Si": 79}, "density_g_per_cm3": 2.066, "youngs_modulus_gpa": 89.529, "mean_coordination": 3.956, "mean_bond_length_angstrom": 2.296, "formation_energy_ev_per_atom": 0.232, "pressure_gpa": -1.652, "static_dielectric_constant": 14.852, "refractive_index": 3.688, "bulk_modulus_gpa": 54.528, "shear_modulus_gpa": 36.502, "electronic_dielectric_constant": 12.942, "hse06_gap_between_levels_at_gamma_ev": 0.712, "failures": [], "structure_from_the_learned_potential": {"cubic_cell_side_angstrom": 12.405, "positions_angstrom": {"C": [[3.025, 11.018, 2.802], [7.813, 5.048, 8.439], [4.604, 5.075, 4.053], [5.944, 2.859, 3.448], [5.141, 3.231, 8.023], [4.13, 11.05, 12.288], [4.11, 1.388, 1.805], [4.987, 3.986, 2.982], [5.55, 9.157, 10.285], [5.08, 4.859, 5.499], [1.549, 10.847, 2.396]], "H": [[8.348, 4.855, 5.417], [6.243, 3.803, 0.602], [2.597, 7.61, 5.267], [5.619, 8.462, 11.119], [7.232, 5.739, 7.815], [5.577, 5.783, 5.823], [5.871, 9.993, 6.701], [4.097, 9.996, 7.347], [0.123, 9.297, 11.407], [0.954, 10.652, 3.298], [6.517, 6.213, 10.61], [5.583, 2.414, 4.384], [3.527, 5.255, 4.019], [4.667, 8.901, 9.701], [5.878, 4.115, 5.526], [6.42, 9.028, 9.64], [5.042, 7.444, 7.728], [5.012, 6.042, 3.735], [6.967, 8.465, 0.464], [7.644, 5.346, 9.473], [6.087, 1.224, 6.421], [11.904, 0.333, 4.592], [6.948, 3.238, 3.663], [3.207, 10.366, 3.671]], "Si": [[10.11, 9.253, 8.88], [8.714, 2.85, 11.806], [2.364, 10.392, 11.706], [10.041, 7.613, 7.192], [3.436, 3.141, 2.206], [1.012, 4.651, 5.264], [4.538, 3.577, 9.848], [0.273, 5.729, 0.572], [3.137, 1.194, 5.36], [4.411, 10.311, 1.613], [4.163, 6.469, 8.45], [5.078, 1.582, 10.816], [3.881, 0.19, 3.337], [1.152, 1.523, 8.138], [11.14, 4.729, 9.678], [2.324, 3.912, 10.654], [5.968, 1.415, 2.193], [1.886, 12.109, 6.68], [8.646, 10.962, 8.11], [2.526, 4.751, 0.457], [4.717, 12.383, 9.14], [9.633, 5.38, 7.982], [11.12, 7.299, 3.786], [10.752, 6.164, 11.467], [7.469, 11.443, 11.9], [0.697, 12.334, 1.492], [4.067, 4.471, 7.095], [4.87, 1.502, 7.245], [1.93, 2.846, 4.017], [7.326, 9.987, 6.394], [11.641, 0.283, 8.596], [9.878, 0.26, 7.044], [11.708, 3.617, 1.043], [1.97, 7.221, 8.447], [9.743, 8.342, 11.06], [5.865, 4.886, 1.573], [1.022, 1.989, 10.462], [1.001, 5.155, 9.151], [11.127, 2.785, 11.184], [7.328, 1.968, 10.122], [11.173, 11.707, 0.311], [7.627, 11.36, 4.524], [9.591, 0.137, 1.796], [8.68, 2.33, 6.685], [9.623, 10.903, 3.445], [8.473, 12.323, 10.035], [7.069, 3.306, 8.208], [8.081, 5.569, 2.288], [9.508, 9.005, 2.147], [0.154, 10.373, 6.318], [9.115, 5.02, 0.291], [5.08, 5.813, 10.542], [8.75, 7.441, 3.628], [10.228, 1.818, 3.228], [8.199, 9.278, 0.208], [7.763, 1.054, 0.727], [5.439, 10.903, 10.938], [1.697, 9.219, 1.368], [8.615, 1.073, 4.8], [1.826, 9.507, 9.464], [4.316, 6.286, 0.376], [12.171, 10.373, 8.629], [1.636, 3.77, 7.336], [3.883, 0.562, 0.127], [3.744, 8.079, 1.857], [9.924, 4.02, 2.602], [11.026, 11.692, 5.189], [9.658, 4.326, 5.941], [1.708, 0.273, 11.841], [5.97, 11.603, 2.958], [11.971, 8.113, 5.797], [11.362, 9.346, 12.363], [0.165, 1.962, 2.668], [11.247, 4.992, 4.343], [3.209, 10.893, 8.147], [10.675, 0.477, 10.695], [12.194, 7.8, 1.683], [8.054, 7.794, 5.896], [1.54, 6.922, 6.075]]}}, "structure_relaxed_by_dft": {"cubic_cell_side_angstrom": 12.405, "positions_angstrom": {"C": [[3.03, 11.01, 2.813], [7.818, 5.062, 8.461], [4.667, 5.065, 4.064], [6.008, 2.85, 3.42], [5.108, 3.221, 8.047], [4.133, 11.043, 12.271], [4.116, 1.385, 1.809], [5.031, 3.98, 2.974], [5.575, 9.116, 10.263], [5.068, 4.74, 5.511], [1.55, 10.832, 2.41]], "H": [[8.32, 4.884, 5.391], [6.192, 3.806, 0.535], [2.593, 7.646, 5.284], [5.728, 8.407, 11.08], [7.232, 5.778, 7.859], [5.725, 5.553, 5.869], [5.836, 10.042, 6.617], [4.111, 9.963, 7.497], [0.114, 9.231, 11.403], [0.941, 10.63, 3.308], [6.514, 6.164, 10.6], [5.668, 2.38, 4.357], [3.599, 5.301, 3.988], [4.648, 8.845, 9.749], [5.716, 3.857, 5.529], [6.394, 9.011, 9.543], [5.045, 7.41, 7.706], [5.155, 6.014, 3.802], [6.974, 8.464, 0.504], [7.678, 5.334, 9.512], [6.09, 1.203, 6.432], [11.96, 0.395, 4.684], [7.019, 3.236, 3.625], [3.226, 10.349, 3.679]], "Si": [[10.051, 9.277, 8.858], [8.752, 2.883, 11.784], [2.346, 10.376, 11.718], [10.006, 7.625, 7.168], [3.453, 3.151, 2.224], [0.979, 4.694, 5.264], [4.522, 3.582, 9.89], [0.267, 5.731, 0.577], [3.128, 1.178, 5.368], [4.427, 10.287, 1.604], [4.149, 6.463, 8.443], [5.101, 1.597, 10.844], [3.891, 0.181, 3.346], [1.174, 1.535, 8.137], [11.163, 4.742, 9.657], [2.319, 3.939, 10.693], [5.992, 1.419, 2.16], [1.895, 12.081, 6.718], [8.588, 10.978, 8.089], [2.541, 4.776, 0.505], [4.706, 12.387, 9.18], [9.644, 5.388, 7.986], [11.063, 7.376, 3.733], [10.724, 6.163, 11.443], [7.462, 11.423, 11.934], [0.702, 12.325, 1.519], [4.036, 4.464, 7.101], [4.867, 1.473, 7.265], [1.943, 2.873, 4.043], [7.302, 9.994, 6.354], [11.639, 0.318, 8.615], [9.837, 0.323, 7.12], [11.725, 3.632, 1.065], [1.951, 7.241, 8.454], [9.718, 8.328, 11.023], [5.883, 4.888, 1.541], [1.058, 1.993, 10.486], [1.014, 5.169, 9.156], [11.194, 2.835, 11.184], [7.357, 1.967, 10.119], [11.185, 11.715, 0.292], [7.653, 11.344, 4.48], [9.612, 0.169, 1.781], [8.641, 2.369, 6.666], [9.68, 10.933, 3.428], [8.435, 12.29, 10.038], [7.049, 3.327, 8.224], [8.13, 5.537, 2.159], [9.378, 8.976, 2.239], [0.099, 10.39, 6.355], [8.759, 5.257, 12.286], [5.064, 5.805, 10.541], [8.641, 7.362, 3.632], [10.255, 1.847, 3.205], [8.212, 9.249, 0.181], [7.769, 1.062, 0.703], [5.457, 10.856, 10.933], [1.741, 9.218, 1.349], [8.734, 1.015, 4.834], [1.753, 9.502, 9.492], [4.331, 6.327, 0.377], [12.114, 10.386, 8.651], [1.619, 3.778, 7.329], [3.881, 0.561, 0.126], [3.784, 8.06, 1.956], [9.935, 4.031, 2.535], [11.013, 11.776, 5.211], [9.639, 4.374, 5.923], [1.707, 0.262, 11.853], [5.983, 11.616, 2.938], [11.923, 8.137, 5.768], [11.345, 9.343, 12.335], [0.189, 1.974, 2.668], [11.215, 5.034, 4.308], [3.179, 10.878, 8.23], [10.619, 0.522, 10.699], [12.226, 7.822, 1.66], [7.985, 7.763, 5.905], [1.515, 6.963, 6.067]]}}, "notes_on_the_results": {"known_limit": "A later test found that the cells of amorphous Si₆₉H₂₁C₁₀ at 2.066 g/cm³ (a packing of 91) have partly unmixed. On average, Si is 94% of the atoms in a cell's richer half and 49% in the other, where a random mix would give about 76% and 62%. The means over the cells may therefore depend on their size, and needn't be a uniform film's. "}, "run_times": ["melt and quenches on learned NEPs in LAMMPS, and an anneal on PET-MAD-S 1.6, 6 runs (113 to 116 atoms): 3,147 to 6,275 s each on 4 vCPUs (AMD EPYC, Intel Xeon).", "r²SCAN+rVV10 relaxation in VASP, 6 runs (113 to 116 atoms): 353 to 1,254 s each on 16 vCPUs (AMD EPYC, Intel Xeon).", "r²SCAN response to a field in VASP, 4 runs (114 to 116 atoms): 716 to 1,497 s each on 16 vCPUs (AMD EPYC, Intel Xeon).", "r²SCAN+rVV10 force constants in VASP, 4 runs (114 to 116 atoms): 520 to 851 s each on 16 vCPUs (AMD EPYC, Intel Xeon).", "r²SCAN+rVV10 elastic constants in VASP, 6 runs (113 to 116 atoms): 705 to 1,360 s each on 16 vCPUs (AMD EPYC, Intel Xeon).", "HSE06 levels in VASP, 4 runs (114 to 116 atoms): 106 to 129 s each on 16 vCPUs (AMD EPYC, Intel Xeon).", "r²SCAN optical spectrum in VASP, 4 runs (114 to 116 atoms): 469 to 653 s each on 16 vCPUs (AMD EPYC, Intel Xeon)."]}